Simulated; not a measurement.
{"fragment": "ZnBr", "formula": "ZnBr", "face": "W(110)", "about": "Part of a network of reactions for the thermal atomic layer deposition of W on itself. The slab was cut from the crystal at rev-vdW-DF2's lattice (a = 3.172 Å), and is 6.7 Å thick, with its lowest 50% of atoms held. In rev-vdW-DF2's tests of this slab with Cl, CO and an adatom, a finer k-mesh than the energies' moved an energy of adsorption by up to 0.04 eV (2.1%), a wider cell (where the site was the same) by 0.010 eV (0.5%), and more held layers by 0.02 eV (0.8%), where the percentages are of those energies' mean size.", "method": "Plane-wave PAW DFT. rev-vdW-DF2 made the structures and vibrations, from starts that learned potentials proposed, and r²SCAN+rVV10, optB88-vdW and RPBE are single points on those structures. optB88-vdW is close kin to rev-vdW-DF2, so their agreement shows little, and RPBE has no dispersion, so it binds large fragments too weakly. A star marks what is adsorbed. Each fragment is alone in its cell on a clean face, where a film that grows is crowded and rough. Energies are electronic, with no zero-point energy unless they say so. The slab is W64, with its lowest 32 atoms held, in a cell of 1.14 nm² by 25 Å, with a dipole correction. Its k-mesh is 3×3 for structures and 3×3 for energies, which are extrapolated from a Gaussian smearing of 0.2 eV. Each energy had a search for lower electronic states. rev-vdW-DF2's also tested for a magnet, and the other methods have spin only where it found one. Free molecules and solids were relaxed in rev-vdW-DF2 too, in cells and meshes of their own, and each method has one cutoff for them and the slab. Atoms count as bonded within 1.22 times the sum of their covalent radii plus 0.1 Å, and hollows of different stacking aren't told apart. Wavenumbers are with the slab held still, so by the reduced mass the stretch of a bond to one of its atoms is too low, by up to about half where that atom is much the lighter.", "search": "The learned potential PET-MAD relaxed 40 starts, which were made by docking it at random sites. It then tried 16 changes to the lowest. Another learned potential relaxed 48 more starts. DFT relaxed 6 of the proposed structures.", "known_errors": ["Against 9 binding energies of H, O and small molecules on Ru, Rh and Ir, derived from measurements, the mean absolute error was 0.33 eV (29% of the mean size) in rev-vdW-DF2, 0.49 (43%) in r²SCAN+rVV10, 0.33 (29%) in optB88-vdW and 0.29 (25%) in RPBE. In rev-vdW-DF2, all of them were too strong. RPBE's error is mostly that of NH₃ and two alkanes, which it binds too weakly or not at all. In rev-vdW-DF2, 7 differences between them of over 0.2 eV (0.61 on average) were 25% off, and 100% had the right sign. So rev-vdW-DF2 missed our pass mark (0.2 eV and 25%, with differences under 50% off and 85% right in sign). Trends between faces are barely tested. No measured case had a halogen, a precursor or a large ligand, or was on Mo or a compound.", "In all 26 whole reactions that were checked against tabulated enthalpies (of metal halides, carbonyls and RuO₄), all four methods put the way from the gaseous precursor to the film too far uphill, by a mean 1.6 to 1.9 eV a molecule (47% to 57% of the mean size). Their spread doesn't show this error, and how it's shared among the steps is unknown.", "A random 75 early fragments were searched again, about three times as hard and from another seed. In rev-vdW-DF2 that found a state over 0.1 eV lower (3% of a mean formation energy) in 6 of them, by at most 0.8 eV. The larger ones among them had had about 50 to 65 starts on PET-MAD, where later ones have 112."], "first_starts_that_became_something_else_on_PET-MAD": {"Zn* + Br*": 27}, "formation_energy_eV": {"reaction": "Zn(solid) + HBr(g) → ZnBr* + 0.5 H2(g)", "rev-vdW-DF2": -2.09, "r²SCAN+rVV10": -2.16, "optB88-vdW": -2.14, "RPBE": -1.69, "range": "0.47 eV, 23% of their mean size (0.07 eV without RPBE)", "signs": "agree"}, "in_rev-vdW-DF2": {"bonded": "Zn to 3 W; Br to 1 W", "bonds_to_the_slab_Å": {"Zn1–W(s)": [2.65, 2.77, 2.77], "Br2–W(s)": [2.69]}, "own_bonds_Å": {"Zn1–Br2": 2.52}, "bader_charge_e": -0.35, "bader_charges_e": {"Zn1": 0.14, "Br2": -0.48}, "work_function_eV": {"clean": 5.02, "with_it": 4.84}, "d_band_centre_of_the_bonded_atoms_when_clean_eV": 0.0, "largest_move_of_a_slab_atom_Å": 0.11, "wavenumbers_cm-1": "23 47 82 97 138 190", "poses_and_their_eV_above_it_on_the_structures_mesh": [["Zn to 3 W; Br to 1 W", 0.0], ["Zn to 3 W", 0.29]], "structure_Å": "Zn1 0.00 0.00 2.11; Br2 1.99 -1.41 2.76; W(s) -0.47 -1.69 -0.03; W(s) -1.36 0.96 0.05; W(s) 1.44 1.01 -0.03; W(s) 2.32 -1.64 0.11"}, "doubts": ["Some of these results are doubtful; see the notes after them."], "notes_on_the_results": {"doubts": ["In DFT 2 of its 6 starts didn't stay whole, and the lowest of those became Zn* + Br*, so this minimum may be a high and short-lived one, whose energy is no guide to how strongly the face binds it."]}, "run_times": ["a search for a fragment's poses with the learned potential PET-MAD (66 atoms): 102 s on 16 vCPUs (AMD EPYC).", "relaxations with a learned potential, and not DFT (66 atoms): 3 s on one shared H100.", "rev-vdW-DF2 relaxation of a slab, 7 runs (64 to 66 atoms): 78 to 432 s each on 16 vCPUs (AMD EPYC, Intel Xeon).", "rev-vdW-DF2 single point on a slab, with a search for lower electronic states, 3 runs (64 to 66 atoms): 122 to 593 s each on 16 vCPUs (AMD EPYC, Intel Xeon).", "r²SCAN+rVV10 single point on a slab, with a search for lower electronic states, 2 runs (64 to 66 atoms): 151 to 326 s each on 16 vCPUs (AMD EPYC, Intel Xeon).", "optB88-vdW single point on a slab, with a search for lower electronic states, 2 runs (64 to 66 atoms): 45 to 129 s each on 16 vCPUs (AMD EPYC, Intel Xeon).", "RPBE single point on a slab, with a search for lower electronic states, 2 runs (64 to 66 atoms): 29 to 59 s each on 16 vCPUs (AMD EPYC).", "rev-vdW-DF2 force constants of an adsorbate by finite differences in the DFT code (66 atoms): 624 s on 16 vCPUs (Intel Xeon)."]}